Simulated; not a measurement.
{"formula": "Sr6Zn5Ga", "space_group": "Cmmm", "property": "relaxed structure and formation energy", "method": {"name": "r²SCAN", "program": "dft", "known_error": "On alloys and other crystals with few anions or none in our tests, it missed measured formation enthalpies by 0.05 eV per atom and volumes by 1.5% on average. Its competing phases and elements may have used any of our builds. Put on one zero, their energies agreed within 0.13 meV per atom in nine of ten, but about one magnetic run in fifty ended in another state."}, "notes": ["A learned potential took the relaxation's first steps, and DFT finished it. No distortion of lower symmetry was looked for, except any that an order of spins or orbitals brings, so the crystal may be unstable against one.", "The hull is built from a list of measured and predicted phases of these elements, in the same method. Most of those were relaxed by a learned potential and then loosely by DFT, which in a few left the potential's cell as it was.", "The states at the Fermi level are averaged over about 0.1 eV.", "A label such as Sr1 counts that element's sites, in the structure's order.", "The formation energy is relative to fcc Sr (ferromagnetic in r²SCAN, unlike the real metal; the moments lower that metal by about 8 meV per Sr atom), hcp Zn and α-Ga.", "Our list of phases has no other structure of this formula, so none was compared."], "structure": {"cell": {"a": 5.484, "b": 16.462, "c": 7.793}, "sites": [["Sr", "4k", 0, 0, 0.2504], ["Sr", "8n", 0, 0.3338, 0.2503], ["Zn", "2b", 0.5, 0, 0], ["Zn", "4i", 0, 0.1675, 0], ["Zn", "4j", 0, 0.1645, 0.5], ["Ga", "2c", 0.5, 0, 0.5]], "relaxed_in": "r²SCAN", "before_relaxation": {"source": "a calculated one from the Alexandria database", "space_group": "Cmmm", "cell": {"a": 5.494, "b": 16.465, "c": 7.924}, "sites": [["Sr", "4k", 0, 0, 0.2501], ["Sr", "8n", 0, 0.3339, 0.2499], ["Zn", "2b", 0.5, 0, 0], ["Zn", "4i", 0, 0.1672, 0], ["Zn", "4j", 0, 0.1644, 0.5], ["Ga", "2c", 0.5, 0, 0.5]]}}, "values": {"formation_energy_eV_per_atom": -0.206, "energy_above_hull_meV_per_atom": 46, "cohesive_energy_eV_per_atom": 1.95, "band_gap_eV": 0.0, "states_at_fermi_level_per_eV_per_atom": 0.66, "unenhanced_sommerfeld_coefficient_mJ_per_K2_per_mol_of_atoms": 1.55, "density_g_per_cm3": 4.35, "volume_Å3_per_atom": 29.31, "magnetic_order": "none", "dimensions_of_bonding": 3, "is_polar": false, "nearest_neighbours_Å": {"Sr–Zn": 3.33, "Sr–Ga": 3.36}, "neighbours": {"Sr1": "6 Zn (2 at 3.33, 2 at 3.37 and 2 at 3.38 Å), 2 Ga at 3.36 Å and 6 Sr (4 at 3.87, 1 at 3.89 and 1 at 3.90 Å)", "Sr2": "1 Ga at 3.36 Å, 7 Zn (6 at 3.36 and 1 at 3.40 Å) and 6 Sr (2 at 3.87, 3 at 3.89 and 1 at 3.90 Å)", "Zn1": "8 Sr (4 at 3.36 and 4 at 3.37 Å) [cube]", "Zn2": "8 Sr (6 at 3.36 and 2 at 3.38 Å)", "Zn3": "8 Sr (2 at 3.33, 4 at 3.36 and 2 at 3.40 Å)", "Ga": "8 Sr at 3.36 Å"}, "shortest_distances_of_other_pairs_Å": {"Zn–Ga": 3.85, "Zn–Zn": 3.86}, "lowest_mixture_of_other_formulas": [{"formula": "SrZn", "space_group": "Pnma", "share_of_atoms": 0.786, "formation_energy_eV_per_atom": -0.201, "structure_is_from": "the Materials Project"}, {"formula": "Sr8Ga7", "space_group": "P2_13", "share_of_atoms": 0.179, "formation_energy_eV_per_atom": -0.481, "structure_is_from": "the Materials Project"}, {"formula": "SrZn2", "space_group": "Imma", "share_of_atoms": 0.036, "formation_energy_eV_per_atom": -0.246, "structure_is_from": "the Materials Project"}], "energy_above_that_mixture_meV_per_atom": 46}, "notes_on_the_results": {"notes": ["The relaxed crystal is itself among the listed phases, one from Alexandria.", "No lower state came from starting with parallel or opposed spins. The first, coarse run had moments, which died in the relaxation."]}, "run_times": {"relaxation_and_ground_state": ["The learned potential PET-MAD, first guess at the structure, which DFT may not use (12 atoms): 17 s on 4 vCPUs (AMD EPYC).", "r²SCAN single point, 2 runs (12 atoms): 13 s (120 k-points, light settings) and 24 s (24 k-points, spin-polarised) on 4 vCPUs (AMD EPYC).", "r²SCAN single point, 9 runs (12 atoms): from 9 s to 20 s (both of those: 120 k-points, spin-polarised, light settings) on 16 vCPUs, summing to 2.0 min.", "r²SCAN relaxation, 3 runs (12 atoms, 4 steps): from 22 s (270 k-points) to 28 s (144 k-points, spin-polarised) on 16 vCPUs (AMD EPYC), summing to 78 s.", "r²SCAN single point with band energies (12 atoms, 144 k-points, bands at 116 k-points): 20 s on 16 vCPUs (AMD EPYC).", "Together these used 61 vCPU-minutes."]}}